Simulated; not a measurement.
{"material": "amorphous Ti₇₂Al₁₇Bi₆Nb₅ oxide", "family": "optical oxide films and glasses", "design": {"base": "Ti", "second": "Al", "second_percent": 17, "third": "Nb", "third_percent": 5, "fourth": "Bi", "fourth_percent": 6}, "nominal_atomic_percent": {"Al": 5.84, "Bi": 2.06, "Nb": 1.72, "O": 65.64, "Ti": 24.74}, "method": "One cell of this glass, which learned potentials quenched from the melt and DFT then relaxed. One cell's values scatter about the glass's. Springs kept the hot anions from pairing. So fast a quench leaves more disorder than a real glass has, and the composition may really crystallise or unmix. VASP then calculated the cells in r²SCAN+rVV10 at one k-point, without spin. A cell counts as relaxed if no force is over 0.15 eV/Å. A learned potential proposes how the ions follow a strain or a field, and directions in which it slides are pinned. That can leave one cell's modulus a fifth too high. The moduli are Voigt's averages, an upper bound. Neighbours are counted within 1.32 times the cation's usual distance to its three nearest anions, and their means are over the cations. The mean bond length averages each kind of bond's median. The formation energy is from the elements' crystals and molecules, whose runs had their own cutoff and k-meshes, with no correction. The electrons' responses are plain r²SCAN's. The spectrum is of independent electrons on a finer mesh, with the empty bands raised by HSE06's shift. Tauc's line is fitted where α is 30,000 to 200,000 per cm, and no gap is given where it ends well below the cells' lowest transitions. The index is at 633 nm, from ε∞ in a finite field, with that spectrum's dispersion.", "check_against_measurements": {"summary": "Against measurements on dense films and bulk glasses of oxides and oxynitrides, this method's mean error, and its root-mean-square error in a change, were: density 1% low and 5% (45 cases); Young's modulus 18% low and 21% (29 cases); index 1% high and 3% (34 cases); dielectric constant κ 3% low and 37% (76 cases); Tauc gap 13% low and 23% (31 cases, and 1 with no value). Over amorphous materials of all sorts, they were 1% high and 2% for 50 bond lengths, and 1% high and 13% for 53 coordination numbers. No formation energy or thermal conductivity was compared.", "properties": {"density": {"bar": "met", "least_change_taken_as_resolved": "12%"}, "Young's modulus": {"bar": "missed, with an error in a change of 21% (23% among films), against a bar of 11% and 64% for predicting no change", "least_change_taken_as_resolved": "26%"}, "refractive index": {"bar": "missed, with an error in a change of 4.1% among films, against a bar of 3.5% and 19% for predicting no change", "least_change_taken_as_resolved": "7%"}, "dielectric constant κ": {"bar": "missed, with an error in a change of 37% (45% among films), against a bar of 15% and 90% for predicting no change", "least_change_taken_as_resolved": "57%"}, "Tauc gap": {"bar": "missed, with an error in a change of 23%, against a bar of 9% and 39% for predicting no change", "least_change_taken_as_resolved": "26%"}, "mean bond length": {"bar": "missed, with an error in a change of 2.7% among films, against a bar of 2% and 22% for predicting no change", "least_change_taken_as_resolved": "4%"}, "mean coordination number": {"bar": "missed, with an error in a change of 13% (15% among films), against a bar of 10% and 69% for predicting no change", "least_change_taken_as_resolved": "17%"}}}, "atoms_in_the_cell": {"Al": 6, "Bi": 2, "Nb": 2, "O": 67, "Ti": 25}, "density_g_per_cm3": 4.295, "youngs_modulus_gpa": 128.062, "mean_coordination": 5.6, "mean_bond_length_angstrom": 1.964, "formation_energy_ev_per_atom": -3.16, "bulk_modulus_gpa": 98.49, "shear_modulus_gpa": 49.896, "failures": [], "structure_from_the_learned_potential": {"cubic_cell_side_angstrom": 10.558, "positions_angstrom": {"Al": [[4.727, 8.854, 7.723], [6.072, 9.01, 1.745], [9.232, 2.797, 7.608], [6.204, 6.69, 6.219], [9.174, 7.932, 2.166], [5.928, 3.718, 2.338]], "Bi": [[4.15, 6.8, 10.134], [3.997, 6.29, 3.168]], "Nb": [[1.428, 4.482, 8.585], [0.917, 8.65, 4.507]], "O": [[5.341, 3.064, 3.988], [2.519, 7.508, 4.45], [8.274, 3.792, 8.923], [0.783, 6.444, 9.016], [2.341, 2.209, 5.86], [4.077, 7.067, 7.801], [4.443, 4.148, 1.456], [4.011, 0.64, 2.943], [6.172, 1.941, 2.008], [6.115, 5.493, 2.809], [1.096, 0.335, 6.78], [7.347, 4.037, 1.133], [4.291, 8.902, 9.454], [4.941, 4.293, 9.407], [4.769, 0.197, 7.823], [0.097, 5.539, 5.078], [0.621, 3.102, 4.187], [8.347, 4.087, 4.223], [9.045, 9.741, 2.392], [10.031, 1.658, 8.695], [0.17, 4.253, 10.063], [2.211, 5.398, 6.949], [6.174, 8.344, 6.859], [6.349, 2.064, 8.897], [7.41, 0.172, 7.558], [9.85, 2.806, 1.403], [1.197, 8.931, 9.231], [2.493, 5.104, 10.278], [6.348, 6.312, 10.38], [2.48, 0.523, 8.677], [0.855, 1.19, 2.819], [10.001, 7.746, 3.822], [9.04, 7.103, 7.657], [2.199, 2.736, 1.214], [4.663, 6.494, 5.333], [7.587, 6.509, 5.17], [10.346, 7.724, 0.849], [7.42, 8.319, 9.108], [9.75, 1.937, 5.962], [8.834, 6.117, 2.487], [7.594, 2.846, 6.744], [5.829, 10.227, 0.448], [3.355, 9.093, 6.573], [4.737, 7.883, 1.867], [2.937, 4.398, 4.687], [8.783, 1.412, 3.448], [7.456, 7.936, 1.632], [8.186, 9.13, 5.507], [8.186, 1.174, 0.376], [1.382, 9.063, 2.594], [6.48, 9.991, 3.201], [5.052, 3.311, 6.848], [10.272, 10.204, 4.706], [4.575, 1.114, 5.534], [1.045, 7.887, 6.38], [2.199, 7.345, 0.709], [6.994, 1.028, 5.09], [8.787, 5.854, 10.51], [4.404, 1.741, 10.458], [6.641, 5.708, 7.683], [2.159, 10.405, 4.601], [0.127, 3.889, 7.246], [2.725, 10.194, 0.779], [0.895, 5.091, 2.008], [0.119, 0.036, 0.341], [9.758, 9.511, 7.976], [2.571, 3.121, 8.801]], "Ti": [[1.177, 8.957, 0.494], [8.307, 2.468, 4.938], [0.145, 7.811, 7.976], [5.562, 1.073, 3.638], [7.73, 6.608, 9.036], [8.912, 3.974, 0.04], [6.182, 3.875, 8.277], [6.162, 1.312, 7.013], [7.217, 6.02, 1.42], [3.019, 0.357, 6.679], [0.485, 0.236, 8.566], [9.528, 0.848, 1.529], [2.304, 0.111, 2.628], [0.722, 1.255, 4.975], [1.219, 4.293, 5.534], [8.946, 5.828, 4.311], [7.986, 9.044, 7.363], [4.04, 3.049, 5.361], [3.03, 7.022, 6.305], [0.849, 6.06, 0.463], [3.781, 0.086, 9.886], [0.852, 3.253, 2.254], [3.525, 3.445, 0.077], [6.373, 1.343, 0.199], [8.257, 10.213, 4.107]]}}, "structure_relaxed_by_dft": {"cubic_cell_side_angstrom": 10.547, "positions_angstrom": {"Al": [[4.71, 8.801, 7.671], [6.084, 8.983, 1.734], [9.196, 2.8, 7.583], [6.201, 6.635, 6.21], [9.163, 7.954, 2.209], [5.903, 3.675, 2.367]], "Bi": [[4.186, 6.884, 10.247], [3.978, 6.191, 3.192]], "Nb": [[1.422, 4.439, 8.628], [1.076, 8.771, 4.296]], "O": [[5.377, 3.033, 4.034], [2.517, 7.501, 4.392], [8.24, 3.81, 8.882], [0.778, 6.402, 9.046], [2.338, 2.33, 5.913], [3.995, 7.069, 7.784], [4.353, 4.066, 1.56], [3.829, 0.686, 2.936], [6.114, 1.881, 2.046], [6.106, 5.453, 2.794], [0.98, 0.463, 6.786], [7.314, 3.987, 1.153], [4.422, 8.895, 9.426], [4.981, 4.194, 9.496], [4.769, 0.166, 7.786], [0.132, 5.534, 5.106], [0.637, 3.116, 4.191], [8.372, 4.122, 4.226], [8.962, 9.779, 2.358], [9.932, 1.639, 8.696], [0.131, 4.183, 10.079], [2.224, 5.329, 6.973], [6.182, 8.273, 6.885], [6.351, 2.016, 8.869], [7.413, 0.104, 7.542], [9.876, 2.896, 1.542], [1.129, 8.943, 9.223], [2.477, 5.041, 10.315], [6.393, 6.268, 10.379], [2.463, 0.484, 8.567], [0.707, 1.19, 2.841], [10.074, 7.791, 3.788], [9.058, 7.038, 7.604], [2.236, 2.429, 1.312], [4.657, 6.475, 5.33], [7.592, 6.496, 5.172], [10.304, 7.744, 0.866], [7.527, 8.228, 9.118], [9.652, 2.001, 5.933], [8.877, 6.113, 2.507], [7.51, 2.835, 6.746], [6.059, 10.212, 0.43], [3.379, 9.082, 6.504], [4.73, 7.855, 1.734], [2.954, 4.433, 4.622], [8.708, 1.452, 3.449], [7.45, 7.89, 1.692], [8.146, 9.08, 5.477], [8.267, 1.533, 0.378], [1.459, 9.313, 2.521], [6.358, 9.953, 3.224], [4.997, 3.354, 6.89], [10.194, 10.22, 4.672], [4.527, 1.134, 5.513], [1.107, 7.876, 6.386], [2.143, 7.333, 0.711], [6.95, 0.971, 5.092], [8.819, 5.748, 0.004], [4.433, 1.702, 10.456], [6.627, 5.663, 7.684], [2.093, 10.479, 4.793], [0.117, 3.88, 7.28], [2.79, 10.144, 0.546], [0.996, 5.074, 2.01], [0.206, 0.138, 0.454], [9.749, 9.475, 7.897], [2.538, 3.041, 8.876]], "Ti": [[1.176, 8.938, 0.503], [8.202, 2.507, 4.91], [0.175, 7.784, 7.932], [5.449, 1.028, 3.667], [7.793, 6.497, 9.049], [8.872, 3.768, 0.068], [6.204, 3.833, 8.249], [6.189, 1.24, 7.015], [7.273, 5.972, 1.437], [2.934, 0.343, 6.568], [0.451, 0.246, 8.525], [9.547, 0.907, 1.626], [2.302, 0.626, 2.023], [0.619, 1.23, 4.949], [1.25, 4.28, 5.576], [8.992, 5.863, 4.334], [8.003, 8.94, 7.363], [4.013, 3.074, 5.399], [2.981, 7.011, 6.307], [0.746, 6.047, 0.468], [3.873, 0.137, 9.654], [0.895, 3.268, 2.337], [3.603, 3.474, 0.022], [6.431, 1.365, 0.221], [8.2, 10.208, 4.134]]}}, "run_times": ["melt and quench on the learned potential PET-MAD-S 1.6 (with VASP's single points, to correct its pressure), 6 runs (101 to 102 atoms): 6,031 to 10,051 s each on 4 vCPUs (AMD EPYC).", "r²SCAN+rVV10 relaxation in VASP, 6 runs (101 to 102 atoms): 561 to 8,015 s each on 16 vCPUs (AMD EPYC, Intel Xeon).", "r²SCAN response to a field in VASP, 4 runs (101 to 102 atoms): 1,543 to 3,106 s each on 16 vCPUs (AMD EPYC).", "r²SCAN+rVV10 force constants in VASP, 4 runs (101 to 102 atoms): 699 to 1,079 s each on 16 vCPUs (AMD EPYC).", "r²SCAN+rVV10 elastic constants in VASP, 6 runs (101 to 102 atoms): 1,179 to 5,909 s each on 16 vCPUs (AMD EPYC, Intel Xeon).", "HSE06 levels in VASP, 4 runs (101 to 102 atoms): 197 to 330 s each on 16 vCPUs (AMD EPYC, Intel Xeon).", "r²SCAN optical spectrum in VASP, 4 runs (101 to 102 atoms): 582 to 1,047 s each on 16 vCPUs (AMD EPYC, Intel Xeon).", "r²SCAN response to a field in VASP (again, by damped steps, as the Born charges had missed their sum rule) (101 atoms): 4,310 s on 16 vCPUs (AMD EPYC)."]}